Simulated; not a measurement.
{"series": "CH3C(C)C(CH2)CH2*, on the clean faces of conductors", "what_changes": "the face", "about": "These values are gathered from the members' own records, and the series may have further members that aren't given here. A pair of members is compared in the methods that have both. The methods disagree on it if two put it in opposite orders, each by more than any stated margin, and it's otherwise too close to tell if one is within that margin. Signs are counted likewise. A percentage is null where the mean size is within the margin. Agreement between methods doesn't show that they're right.", "quantities": [{"quantity": "the energy of 6 CH4(g) → CH3C(C)C(CH2)CH2* + 8.5 H2(g), in eV", "methods_and_checks": ["Plane-wave PAW DFT. rev-vdW-DF2 made the structures and vibrations, from starts that learned potentials proposed, and r²SCAN+rVV10, optB88-vdW and RPBE are single points on those structures. optB88-vdW is close kin to rev-vdW-DF2, so their agreement shows little, and RPBE has no dispersion, so it binds large fragments too weakly. A star marks what is adsorbed. Each fragment is alone in its cell on a clean face, where a film that grows is crowded and rough. Energies are electronic, with no zero-point energy unless they say so. Against 9 binding energies of H, O and small molecules on Ru, Rh and Ir, derived from measurements, the mean absolute error was 0.33 eV (29% of the mean size) in rev-vdW-DF2, 0.49 (43%) in r²SCAN+rVV10, 0.33 (29%) in optB88-vdW and 0.29 (25%) in RPBE. In rev-vdW-DF2, all of them were too strong. RPBE's error is mostly that of NH₃ and two alkanes, which it binds too weakly or not at all. In rev-vdW-DF2, 7 differences between them of over 0.2 eV (0.61 on average) were 25% off, and 100% had the right sign. So rev-vdW-DF2 missed our pass mark (0.2 eV and 25%, with differences under 50% off and 85% right in sign). Trends between faces are barely tested. No measured case had a halogen, a precursor or a large ligand, or was on Mo or a compound."], "members": [{"member": "Ru(10-15)", "rev-vdW-DF2": 3.56, "r²SCAN+rVV10": 3.99, "optB88-vdW": 3.69, "RPBE": 5.89}, {"member": "RuAl(100)", "rev-vdW-DF2": 6.15, "r²SCAN+rVV10": 6.95, "optB88-vdW": 6.1, "RPBE": 8.04}], "agreement": {"margin": 0.05, "all methods but RPBE": {"on_each_member's_sign": {"agree": 2, "disagree": 0}, "on_each_pair's_order": {"agree": 1, "disagree": 0}}, "all methods": {"on_each_member's_sign": {"agree": 2, "disagree": 0}, "on_each_pair's_order": {"agree": 1, "disagree": 0}}, "r²SCAN+rVV10 against rev-vdW-DF2": {"on_each_member's_sign": {"agree": 2, "disagree": 0}, "on_each_pair's_order": {"agree": 1, "disagree": 0}, "mean_difference": 0.615, "mean_absolute_difference_as_percent_of_the_mean_size": 12.7, "mean_absolute_difference_in_changes_between_members_as_percent_of_their_mean_size": 14.3}, "optB88-vdW against rev-vdW-DF2": {"on_each_member's_sign": {"agree": 2, "disagree": 0}, "on_each_pair's_order": {"agree": 1, "disagree": 0}, "mean_difference": 0.04, "mean_absolute_difference_as_percent_of_the_mean_size": 1.9, "mean_absolute_difference_in_changes_between_members_as_percent_of_their_mean_size": 6.9}, "RPBE against rev-vdW-DF2": {"on_each_member's_sign": {"agree": 2, "disagree": 0}, "on_each_pair's_order": {"agree": 1, "disagree": 0}, "mean_difference": 2.11, "mean_absolute_difference_as_percent_of_the_mean_size": 43.5, "mean_absolute_difference_in_changes_between_members_as_percent_of_their_mean_size": 17.0}}}]}